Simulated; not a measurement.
{"material": "amorphous Si₂₇As₁₉Te₃₁Se₂₃", "family": "infrared chalcogenide glasses", "design": {"base": "Te", "second": "Se", "second_percent": 23, "third": "As", "third_percent": 19, "fourth": "Si", "fourth_percent": 27}, "nominal_atomic_percent": {"As": 19.0, "Se": 23.0, "Si": 27.0, "Te": 31.0}, "method": "One cell of this glass, which learned potentials quenched from the melt and DFT then relaxed. One cell's values scatter about the glass's. The melts were cooled under a load, which was chosen to bring six trial glasses near their measured densities. So fast a quench leaves more disorder than a real glass has, and the composition may really crystallise or unmix. VASP then calculated the cells in r²SCAN+rVV10 at one k-point, without spin. A cell counts as relaxed if no force is over 0.15 eV/Å. A learned potential proposes how the ions follow a strain or a field, and directions in which it slides are pinned. That can leave one cell's modulus a fifth too high. The moduli are Voigt's averages, an upper bound. Neighbours are counted within 0.4 Å of the sum of their covalent radii but not across four-membered rings, and their means are over the atoms. The mean bond length averages each kind of bond's median. The formation energy is from the elements' crystals and molecules, whose runs had their own cutoff and k-meshes, with no correction. The electrons' responses are plain r²SCAN's. The spectrum is of independent electrons on a finer mesh, with the empty bands raised by HSE06's shift. Tauc's line is fitted where α is 100,000 to 400,000 per cm. The index is at 1550 nm, from that spectrum alone. The index leaves out the defects' absorption, below the Tauc gap or under 0.25 eV in r²SCAN. A nearly gapless cell's index can be a fifth from the others'.", "check_against_measurements": {"summary": "Against measurements on chalcogenide films and glasses, this method's mean error, and its root-mean-square error in a change, were: density 3% low and 4% (32 cases, and 1 with no value); Young's modulus 14% low and 20% (32 cases); index 7% high and 11% (18 cases); dielectric constant κ 4% high and 24% (8 cases, and 2 with no value); Tauc gap 22% low and 29% (27 cases). Over amorphous materials of all sorts, they were 1% high and 2% for 50 bond lengths, and 1% high and 13% for 53 coordination numbers. Between like materials the Tauc gap did no better than predicting no change. There were too few cases to judge dielectric constant κ. No formation energy or thermal conductivity was compared.", "properties": {"density": {"bar": "met", "least_change_taken_as_resolved": "10%"}, "Young's modulus": {"bar": "missed, with an error in a change of 20%, against a bar of 13% and 44% for predicting no change", "least_change_taken_as_resolved": "22%"}, "refractive index": {"bar": "missed, with an error in a change of 11%, against a bar of 3.5% and 22% for predicting no change", "least_change_taken_as_resolved": "13%"}, "mean bond length": {"bar": "missed, with an error in a change of 2.7% among films, against a bar of 2% and 22% for predicting no change", "least_change_taken_as_resolved": "4%"}, "mean coordination number": {"bar": "missed, with an error in a change of 13% (15% among films), against a bar of 10% and 69% for predicting no change", "least_change_taken_as_resolved": "17%"}}, "failed": {"Tauc gap, between like materials": "an error in a change of 29%, against a bar of 9% and 24% for predicting no change"}}, "atoms_in_the_cell": {"As": 18, "Se": 22, "Si": 26, "Te": 30}, "density_g_per_cm3": 4.092, "youngs_modulus_gpa": 17.796, "mean_coordination": 2.729, "mean_bond_length_angstrom": 2.451, "formation_energy_ev_per_atom": -0.093, "bulk_modulus_gpa": 12.849, "shear_modulus_gpa": 7.011, "failures": [], "structure_from_the_learned_potential": {"cubic_cell_side_angstrom": 14.557, "positions_angstrom": {"As": [[11.998, 12.112, 3.779], [12.361, 7.121, 1.27], [13.912, 2.234, 9.171], [13.022, 5.971, 7.971], [12.53, 11.008, 12.345], [7.569, 0.561, 9.014], [14.201, 9.686, 8.905], [7.314, 7.123, 0.984], [14.466, 7.372, 6.561], [6.189, 5.397, 14.05], [10.796, 1.749, 14.304], [4.579, 13.805, 11.324], [8.115, 4.053, 13.245], [0.452, 0.996, 7.3], [11.691, 8.208, 3.399], [10.234, 5.243, 12.751], [12.414, 11.767, 6.165], [9.021, 2.15, 10.24]], "Se": [[3.011, 8.378, 8.741], [6.806, 1.521, 4.868], [3.592, 1.151, 8.423], [13.583, 4.435, 13.243], [3.109, 10.667, 1.546], [8.14, 8.046, 11.943], [11.2, 8.24, 10.28], [5.111, 4.369, 3.143], [7.562, 10.791, 14.417], [8.332, 3.372, 2.052], [3.53, 10.594, 5.566], [2.194, 4.785, 8.486], [5.504, 8.023, 2.284], [1.567, 11.028, 12.289], [0.56, 9.58, 4.016], [8.043, 0.108, 12.735], [5.807, 3.474, 7.337], [5.352, 2.964, 11.063], [4.759, 8.742, 13.21], [13.838, 10.419, 0.899], [12.369, 2.68, 5.274], [6.597, 12.852, 6.667]], "Si": [[6.377, 11.352, 8.418], [4.414, 12.659, 5.997], [11.552, 4.015, 14.275], [7.493, 3.887, 10.967], [2.109, 6.761, 7.344], [3.252, 13.499, 7.874], [6.593, 14.163, 14.411], [14.099, 2.25, 12.96], [13.356, 7.572, 9.729], [7.884, 4.422, 7.605], [6.057, 0.42, 3.015], [0.006, 1.388, 0.575], [11.867, 10.045, 9.049], [13.101, 10.113, 3.067], [0.064, 4.178, 7.927], [6.264, 3.823, 1.251], [13.102, 0.601, 5.889], [14.406, 9.857, 11.311], [3.927, 8.655, 0.772], [7.121, 3.627, 3.976], [7.019, 8.635, 13.715], [1.172, 9.5, 1.811], [6.946, 13.807, 10.888], [14.422, 3.695, 5.569], [5.673, 1.96, 9.028], [4.274, 8.842, 6.875]], "Te": [[6.692, 9.045, 7.495], [9.445, 9.508, 3.184], [5.038, 1.529, 0.795], [7.854, 11.503, 10.399], [1.296, 3.218, 1.813], [14.458, 5.914, 4.399], [1.636, 2.257, 4.427], [4.865, 12.515, 13.592], [14.147, 13.72, 4.029], [11.1, 13.98, 6.805], [1.808, 7.28, 0.858], [1.22, 2.027, 11.081], [11.64, 12.275, 10.236], [0.79, 13.106, 8.139], [11.695, 4.74, 2.103], [3.738, 6.89, 5.428], [7.903, 13.658, 1.944], [12.085, 0.939, 12.179], [8.295, 5.42, 5.315], [10.616, 9.997, 6.884], [3.953, 13.758, 3.753], [10.459, 7.595, 13.945], [4.061, 11.76, 9.616], [0.205, 7.426, 11.821], [9.953, 10.695, 0.75], [9.938, 3.032, 7.983], [14.384, 13.029, 12.461], [12.344, 0.758, 1.639], [1.461, 13.95, 0.156], [7.64, 5.981, 9.567]]}}, "structure_relaxed_by_dft": {"cubic_cell_side_angstrom": 14.584, "positions_angstrom": {"As": [[11.87, 12.103, 3.903], [12.429, 7.254, 1.178], [13.938, 2.258, 9.119], [12.919, 5.916, 7.814], [12.536, 11.041, 12.527], [7.542, 0.51, 9.305], [13.876, 9.724, 8.862], [7.205, 7.042, 0.942], [14.325, 7.378, 6.422], [6.151, 5.261, 14.134], [10.861, 1.788, 14.239], [4.734, 0.173, 12.316], [8.105, 4.017, 13.203], [0.403, 1.026, 7.209], [11.728, 8.168, 3.421], [10.186, 5.247, 12.671], [12.253, 11.756, 6.304], [9.009, 2.157, 10.372]], "Se": [[2.68, 8.672, 8.606], [7.91, 1.494, 4.826], [3.598, 1.247, 8.354], [13.572, 4.384, 12.843], [3.075, 10.644, 1.54], [8.088, 8.127, 11.962], [11.003, 7.986, 10.153], [5.482, 4.085, 3.348], [7.411, 10.659, 0.067], [8.676, 3.611, 1.94], [3.771, 10.765, 5.386], [2.084, 4.943, 8.437], [5.235, 7.689, 2.168], [1.47, 10.911, 12.079], [0.546, 9.677, 4.063], [8.46, 14.318, 12.941], [5.972, 3.361, 7.164], [5.302, 3.19, 10.884], [4.656, 8.738, 13.168], [13.757, 10.609, 1.022], [12.296, 2.697, 5.216], [6.724, 12.857, 6.902]], "Si": [[6.211, 11.421, 8.654], [4.598, 12.795, 6.074], [11.65, 4.055, 14.096], [7.477, 3.943, 10.936], [1.957, 6.93, 7.281], [3.354, 13.591, 7.896], [7.0, 13.981, 0.067], [14.163, 2.207, 12.826], [13.202, 7.518, 9.584], [8.005, 4.354, 7.56], [6.598, 0.534, 3.163], [0.041, 1.4, 0.437], [11.544, 9.959, 9.144], [13.056, 10.14, 3.178], [0.013, 4.211, 7.841], [6.483, 3.714, 1.312], [13.028, 0.622, 5.88], [14.233, 9.81, 11.251], [3.773, 8.609, 0.678], [7.642, 3.596, 3.979], [6.891, 8.589, 13.733], [1.081, 9.606, 1.833], [6.782, 14.056, 11.33], [14.393, 3.659, 5.496], [5.703, 1.978, 8.964], [4.16, 9.059, 6.879]], "Te": [[6.493, 9.067, 7.811], [9.465, 9.449, 3.218], [5.482, 1.377, 0.739], [7.458, 11.626, 10.799], [1.594, 2.973, 1.724], [0.013, 5.858, 4.303], [1.567, 2.13, 4.415], [4.921, 12.743, 13.913], [14.021, 13.7, 4.048], [11.073, 14.053, 6.929], [1.527, 7.414, 0.7], [1.271, 1.918, 10.945], [11.19, 12.042, 10.548], [0.875, 13.184, 7.98], [12.117, 4.741, 1.882], [3.657, 7.063, 5.427], [8.279, 13.503, 2.19], [12.155, 0.833, 12.159], [8.638, 5.453, 5.374], [10.259, 10.194, 6.992], [4.371, 14.177, 3.981], [10.34, 7.582, 13.952], [3.94, 11.918, 9.634], [0.058, 7.369, 11.661], [9.874, 10.531, 0.702], [10.013, 2.92, 8.099], [14.423, 13.001, 12.306], [12.417, 0.862, 1.57], [1.338, 13.848, 14.552], [7.765, 5.968, 9.481]]}}, "run_times": ["melt and quench on a learned NEP in LAMMPS, and an anneal on PET-MAD-S 1.6, 6 runs (96 to 104 atoms): 1,211 to 1,354 s each on 4 vCPUs (AMD EPYC).", "r²SCAN+rVV10 relaxation in VASP, 6 runs (96 to 104 atoms): 685 to 1,438 s each on 16 vCPUs (AMD EPYC, Intel Xeon).", "r²SCAN response to a field in VASP, 4 runs (96 to 104 atoms): 1,400 to 2,721 s each on 16 vCPUs (AMD EPYC, Intel Xeon).", "r²SCAN+rVV10 force constants in VASP, 4 runs (96 to 104 atoms): 644 to 1,338 s each on 16 vCPUs (AMD EPYC).", "r²SCAN+rVV10 elastic constants in VASP, 6 runs (96 to 104 atoms): 755 to 1,444 s each on 16 vCPUs (AMD EPYC).", "HSE06 levels in VASP, 4 runs (96 to 104 atoms): 176 to 324 s each on 16 vCPUs (AMD EPYC, Intel Xeon).", "r²SCAN optical spectrum in VASP, 4 runs (96 to 104 atoms): 793 to 1,130 s each on 16 vCPUs (AMD EPYC, Intel Xeon)."]}